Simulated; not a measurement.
{"formula": "CuHg2BS4", "space_group": "I-4", "property": "dielectric response", "method": {"name": "r²SCAN perturbation theory, at 0 K", "program": "dft"}, "notes": ["In our tests on crystals that have gaps under 1.5 eV and no Pb or Bi, the electronic permittivity was up to 40% off.", "Our six compounds of Cu had electronic permittivities 15 to 38% too high.", "The indices and the reflectance, at normal incidence, hold well below the gap and above the vibrations, and the polarisability is by Clausius and Mossotti's relation. A single permittivity is a mean over directions, and the single index and the reflectance follow from the mean electronic permittivity. The principal indices are listed lowest first, and the birefringence is their spread.", "Tensors have x along a and y in the plane of a and b, and a Born tensor is that of the atom at its site's listed position, with a row for each direction of the field. An element's sites are numbered in the structure's order.", "The listed frequencies are harmonic, at Γ and transverse, with each degenerate set given once. Stability away from Γ wasn't calculated.", "The static permittivity is for a cell that keeps its shape, so it leaves out any part from a piezoelectric strain.", "The values leave out spin–orbit coupling.", "The remaining notes are on the crystal's structure and ground state.", "r²SCAN puts Cu's and Ag's filled d levels too high, so such a compound's gap is typically 0.6 to 1.1 eV too narrow, and can close."], "caution": "Some of these results are doubtful; see the notes after them.", "values": {"static_permittivity": 19.0, "electronic_permittivity": 10.1, "ionic_permittivity": 8.95, "refractive_index": 3.17, "principal_refractive_indices": [2.961, 3.271, 3.271], "birefringence": 0.311, "reflectance_below_the_gap": 0.271, "electronic_polarisability_Å3_per_formula_unit": 27.6, "static_permittivity_tensor": [[18.3, 0, 0], [0, 18.3, 0], [0, 0, 20.4]], "electronic_permittivity_tensor": [[10.7, 0, 0], [0, 10.7, 0], [0, 0, 8.77]], "born_charges_e": [{"site": "Cu", "mean": 0.86, "tensor": [[0.88, 0.11, 0], [-0.11, 0.88, 0], [0, 0, 0.82]]}, {"site": "Hg1", "mean": 2.69, "tensor": [[2.6, -0.18, 0], [0.18, 2.6, 0], [0, 0, 2.88]]}, {"site": "Hg2", "mean": 2.77, "tensor": [[3.19, 0.29, 0], [-0.29, 3.19, 0], [0, 0, 1.95]]}, {"site": "B", "mean": 1.81, "tensor": [[1.94, -0.6, 0], [0.6, 1.94, 0], [0, 0, 1.56]]}, {"site": "S", "mean": -2.04, "tensor": [[-2.17, 0.77, -0.66], [0.58, -2.13, 0.14], [-0.37, -0.04, -1.8]]}], "infrared_active_frequencies_cm-1": [35, 52, 53, 94, 162, 165, 250, 314, 329, 333, 573, 600], "permittivity_that_each_adds": [0.53, 2.52, 0.38, 1.04, 0.85, 2.99, 0.0, 0.01, 0.03, 0.02, 0.45, 0.12], "other_optical_frequencies_cm-1": [281, 287, 393], "highest_polar_longitudinal_frequency_cm-1": 613}, "structure": {"cell": {"a": 5.493, "c": 10.195}, "sites": [["Cu", "2a", 0, 0, 0], ["Hg", "2b", 0, 0, 0.5], ["Hg", "2c", 0, 0.5, 0.25], ["B", "2d", 0, 0.5, 0.75], ["S", "8g", 0.1786, 0.2794, 0.8638]], "relaxed_in": "r²SCAN", "starting_structure": "a calculated one from the Alexandria database"}, "ground_state": {"method": "r²SCAN", "program": "dft", "energy_above_hull_meV_per_atom": 34, "magnetic_order": "none"}, "notes_on_the_results": {"notes": ["The k-mesh may be coarse for the vibrations. It wasn't refined further, since a small error in their forces would change the static permittivity by under 4%.", "The least direct gap is only 0.44 eV in r²SCAN, whose gaps are usually too narrow, so the electronic permittivity and the figures that follow from it may be too large. In our tests r²SCAN's ε∞ was 7% above measurement in GaAs, but 29% in Cu₂O, whose band edge has d states.", "Of the 8.95 that the ions add to the mean permittivity, 2.99 comes from the vibration at 165 cm⁻¹ (kinetic energy 63% S, 19% Cu and 12% Hg), 2.52 from that at 52 cm⁻¹ (41% Hg, 30% Cu and 25% S) and 1.04 from that at 94 cm⁻¹ (58% Cu, 29% Hg and 12% S). The lowest vibration that adds 0.1 or more is at 35 cm⁻¹ (86% Hg), and adds 0.53. The polar vibrations' mean frequency, weighted by what each adds and taken over inverse squares, is 71 cm⁻¹.", "The lowest optical vibration's kinetic energy is 86% Hg, and the highest one's 87% B and 13% S."], "on_the_method": {"known_error": "In our tests against measurements, in r²SCAN, electronic permittivities over 5, in transition metals' compounds, were typically 16% too high (12 crystals), and static ones under 20 in those compounds were 13% off (10, mostly measured at room temperature)."}}, "run_times": {"this_property": ["r²SCAN DFPT Γ-point phonons, permittivity and Born charges with their ground state (8 atoms, 245 k-points, further k-points of its own for the field's response): 68 s on 16 vCPUs (AMD EPYC)."]}}